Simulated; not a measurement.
{"material": "amorphous SiO₂/largely crystalline HfO₂ with an oxide layer of 75% Sn and 25% Nd", "family": "dipole layers between amorphous silica and largely crystalline hafnia", "design": {"dopant": "Sn", "codopant": "Nd", "share": 25}, "added_cations_1e14_per_cm2": {"Nd": 1.81, "Sn": 5.44}, "method": "Learned potentials made this structure. NEP89 quenched the two films, and PET-MAD relaxed them, and then, with every mass set to 25 u, melted the middle of the stack at 5000 K, held it at 3200 K for 4.5 ps, cooled it to 1400 K in 9 ps and then to 100 K, and relaxed it. r²SCAN in our DFT code at 500 eV (PAW, Γ point, dipole correction) then relaxed it for up to 12 steps, towards 0.12 eV/Å. Atoms tagged 0 stayed where the potentials put them, and those tagged 2 moved as one body. The undoped stacks' and crystalline oxides' values were calculated beforehand in our DFT code, with the same PAW files. A threshold shift is the vacuum step of a blank, which is the same stack with a layer of HfO₂, less this stack's. The learned potential is poor for open 4f shells, so it melted La in place of Nd, and only the DFT relaxation tells the two apart. There Nd is trivalent, with its 4f electrons held in the core, so their levels are left out of the gap.", "check_against_measurements": "This method missed its check: for six elements, differences between mean shifts were 0.32 V off, where 0.25 was allowed and predicting no change gives 0.44. That supports a large change's direction, and not its size. The other quantities are unchecked. No measured shift was compared for Nd. No measured shift was compared for Sn.", "limits": "There is no silicon channel, gate metal or fixed charge, and the layer was put at the interface by hand. The potentials have no explicit long-range electrostatics. PET-MAD's energies favour large dipoles more than r²SCAN's do, so it probably exaggerates differences between layers. The slab's free faces can set its gap. The melt's height is fixed by an assumed volume for each oxide, which the added thickness mostly repeats.", "note": "This is one small glass. Its step scatters from glass to glass by 0.6 to 1.2 V, depending on the layer, so only the mean of many is a prediction. A state's shares are as our DFT code divides it among the atoms, and another division would give other shares.", "caution": "Some of these results are doubtful; see the notes after them.", "zero_of_the_shifts": "The blank only adds HfO₂ to HfO₂, which should shift nothing, yet its vacuum step lies 0.26 ± 0.05 V from that of the stack with no layer, for an unknown cause. So the zero of these shifts is unsure by about that much, and those from the blank were mostly more negative than the measured ones. This layer's mean shift is negative from the blank and positive from the stack with no layer, so the calculation doesn't show which way it moves a threshold.", "threshold_shift_of_all_cells_V": {"mean": -0.174, "standard_error": 0.07, "cells": 122, "mean_from_the_stack_with_no_layer": 0.072}, "r2SCAN": {"vacuum_step_hafnia_less_silica_eV": 0.737, "slab_gap_eV": 1.668, "highest_filled_state_shares": {"O": 0.96, "Si": 0.0, "Hf": 0.04, "Nd": 0.0, "Sn": 0.0}, "lowest_empty_state_shares": {"O": 0.61, "Si": 0.03, "Hf": 0.04, "Nd": 0.02, "Sn": 0.31}, "threshold_shift_V": -2.433, "largest_force_left_eV_per_angstrom": 0.037, "dopants": {"Nd": {"effective_coordination_number": 4.6, "oxygen_bond_angstrom": 2.342, "share_of_its_oxygens_on_Si": 0.6, "share_of_its_oxygens_on_Hf": 0.4}, "Sn": {"effective_coordination_number": 4.32, "oxygen_bond_angstrom": 1.985, "share_of_its_oxygens_on_Si": 0.38, "share_of_its_oxygens_on_Hf": 0.58}}, "Si_O_Si_bridges": 40, "oxygens_on_one_Si": 16, "O_O_bonds": 0}, "structure_from_the_learned_potentials": {"cell_angstrom": [10.5, 10.5, 30.0], "elements": "O O O O O Si Si O O O O O O O Si O O Si O O O Si Si Si Si O O Si O O O Si O Si O O O O O O O Si O O O Si O Si O O Si Si O O Si O Si O O Si Si O O O Si O Si O O Si O Si O O O O Hf Hf O Hf Hf O O O O O O O O Hf O O Hf Hf O Hf O Hf Hf O O O Hf O Hf Hf O Hf O Hf O O O O Hf O Hf Hf O Hf O Hf O Hf O O O O O O O O O O O O O O O Hf Hf Hf O O O O Nd O O O O O Sn O O O O Sn O O O Nd Sn Sn Sn Sn O", "tags": "00010000110000011110000101110100111110010010011010111110110100111001111021121221221111122221212221111121122211212212122211121112221211222121211211111111111111111111111", "positions_angstrom": [[8.595, 2.858, 5.478], [7.49, 2.323, 7.789], [4.572, 2.184, 8.073], [6.09, 4.429, 10.59], [8.938, 7.068, 8.73], [7.246, 3.088, 6.38], [4.482, 1.883, 6.484], [7.182, 4.684, 6.662], [7.43, 3.008, 12.301], [4.678, 0.003, 9.858], [0.291, 10.341, 8.143], [3.583, 8.041, 6.026], [9.866, 8.601, 6.437], [5.073, 6.066, 6.591], [10.054, 2.414, 6.081], [0.297, 6.29, 16.333], [1.159, 5.373, 10.121], [4.857, 1.622, 9.582], [3.797, 2.332, 10.567], [5.875, 2.416, 5.8], [7.478, 7.368, 6.628], [3.532, 6.531, 6.63], [8.811, 2.454, 8.711], [6.615, 7.405, 12.004], [6.568, 6.095, 7.165], [8.391, 3.571, 9.788], [3.054, 8.497, 10.856], [2.32, 1.799, 10.973], [2.935, 6.519, 8.151], [3.856, 5.133, 9.77], [10.207, 0.818, 5.743], [3.209, 9.513, 6.614], [2.628, 1.06, 15.161], [3.097, 0.754, 13.626], [2.886, 9.761, 13.13], [2.128, 0.353, 10.24], [9.04, 1.135, 9.667], [2.65, 5.409, 5.817], [6.499, 6.269, 8.786], [6.338, 1.854, 10.263], [4.184, 0.282, 6.239], [2.167, 3.931, 6.358], [9.863, 9.124, 10.298], [8.343, 9.506, 8.255], [10.048, 2.59, 7.691], [9.0, 7.712, 10.216], [1.945, 4.548, 12.502], [9.527, 10.202, 9.153], [9.709, 6.678, 11.185], [0.786, 3.398, 5.654], [5.369, 5.705, 9.947], [2.749, 8.294, 12.464], [4.683, 1.21, 13.778], [5.392, 6.814, 11.122], [0.898, 4.255, 11.333], [2.064, 4.099, 7.992], [3.218, 9.722, 9.779], [1.358, 7.599, 12.867], [1.741, 9.798, 6.019], [7.109, 3.245, 10.734], [8.673, 8.107, 7.461], [3.147, 9.31, 8.216], [2.274, 1.665, 12.593], [6.175, 8.648, 12.912], [4.218, 7.674, 14.905], [3.262, 2.797, 5.953], [2.335, 5.307, 9.063], [7.58, 8.144, 10.871], [4.689, 9.123, 15.425], [3.293, 4.058, 17.456], [3.704, 4.681, 16.02], [0.245, 10.005, 6.553], [3.965, 2.724, 24.455], [2.605, 5.818, 20.522], [0.044, 6.169, 20.858], [1.524, 2.724, 24.516], [6.186, 9.055, 16.804], [2.673, 4.473, 24.09], [9.173, 7.973, 22.501], [2.008, 1.13, 20.192], [0.085, 6.222, 22.991], [9.214, 9.728, 24.451], [7.645, 4.26, 20.086], [1.073, 7.826, 18.787], [9.712, 1.117, 16.007], [5.591, 9.608, 20.984], [5.283, 2.741, 20.839], [9.213, 2.727, 24.454], [6.772, 2.725, 24.508], [2.672, 0.973, 24.089], [6.453, 0.975, 22.69], [9.886, 5.746, 14.058], [7.919, 4.474, 24.082], [1.143, 4.54, 19.988], [1.524, 9.721, 24.514], [0.086, 2.725, 22.985], [9.176, 0.981, 22.498], [1.091, 1.617, 16.546], [5.622, 0.814, 20.035], [6.012, 9.725, 18.6], [5.691, 7.239, 17.724], [5.34, 6.154, 20.806], [2.672, 7.972, 24.091], [7.85, 0.698, 14.388], [7.752, 2.096, 15.921], [5.335, 6.225, 22.981], [6.449, 4.475, 22.691], [7.92, 7.974, 24.083], [7.686, 7.453, 19.737], [4.284, 4.46, 20.45], [3.925, 0.975, 22.504], [8.566, 3.635, 14.929], [6.773, 6.226, 24.507], [3.966, 9.727, 24.461], [5.703, 7.944, 19.781], [3.924, 7.979, 22.504], [9.557, 4.728, 16.703], [7.922, 0.975, 24.081], [1.201, 0.974, 22.7], [0.088, 9.722, 22.984], [3.734, 8.201, 19.501], [8.771, 2.779, 19.535], [0.998, 1.326, 18.457], [5.335, 2.725, 22.982], [0.021, 2.818, 20.674], [0.698, 3.464, 15.972], [6.135, 0.734, 16.445], [1.199, 4.476, 22.704], [1.526, 6.222, 24.522], [3.968, 6.225, 24.458], [8.056, 8.824, 16.292], [6.774, 9.726, 24.509], [9.915, 4.056, 11.878], [1.414, 9.795, 20.824], [9.17, 4.481, 22.499], [3.922, 4.479, 22.501], [9.214, 6.224, 24.463], [3.727, 0.796, 19.415], [1.201, 7.969, 22.702], [5.782, 5.455, 16.708], [5.334, 9.726, 22.985], [2.148, 7.911, 20.466], [2.825, 7.308, 15.738], [6.451, 7.976, 22.692], [1.95, 4.579, 18.116], [9.874, 4.808, 18.752], [1.853, 5.239, 14.591], [6.0, 3.282, 15.902], [3.23, 2.431, 17.155], [9.24, 9.134, 13.368], [7.729, 5.452, 16.785], [5.406, 6.608, 15.153], [1.29, 7.869, 16.906], [0.667, 9.48, 15.947], [4.627, 4.481, 18.34], [3.781, 7.393, 13.341], [8.711, 2.894, 17.505], [4.61, 1.814, 15.805], [1.194, 2.834, 10.54], [2.603, 3.165, 20.37], [7.524, 6.272, 12.788], [6.734, 0.244, 12.544], [8.688, 5.915, 20.173], [8.523, 4.512, 13.161], [9.909, 7.365, 12.979], [9.289, 9.846, 15.22], [7.482, 1.373, 19.565]]}, "structure_after_r2SCAN": {"cell_angstrom": [10.5, 10.5, 30.0], "elements": "O O O O O Si Si O O O O O O O Si O O Si O O O Si Si Si Si O O Si O O O Si O Si O O O O O O O Si O O O Si O Si O O Si Si O O Si O Si O O Si Si O O O Si O Si O O Si O Si O O O O Hf Hf O Hf Hf O O O O O O O O Hf O O Hf Hf O Hf O Hf Hf O O O Hf O Hf Hf O Hf O Hf O O O O Hf O Hf Hf O Hf O Hf O Hf O O O O O O O O O O O O O O O Hf Hf Hf O O O O Nd O O O O O Sn O O O O Sn O O O Nd Sn Sn Sn Sn O", "tags": "00010000110000011110000101110100111110010010011010111110110100111001111021121221221111122221212221111121122211212212122211121112221211222121211211111111111111111111111", "positions_angstrom": [[8.595, 2.858, 5.478], [7.49, 2.323, 7.789], [4.572, 2.184, 8.073], [6.112, 4.47, 10.595], [8.938, 7.068, 8.73], [7.246, 3.088, 6.38], [4.482, 1.883, 6.484], [7.182, 4.684, 6.662], [7.488, 3.123, 12.328], [4.705, 0.055, 9.82], [0.291, 10.341, 8.143], [3.583, 8.041, 6.026], [9.866, 8.601, 6.437], [5.073, 6.066, 6.591], [10.054, 2.414, 6.081], [0.409, 6.589, 16.298], [1.17, 5.438, 10.121], [4.897, 1.666, 9.598], [3.851, 2.394, 10.579], [5.875, 2.416, 5.8], [7.478, 7.368, 6.628], [3.532, 6.531, 6.63], [8.811, 2.454, 8.711], [6.631, 7.513, 11.967], [6.568, 6.095, 7.165], [8.41, 3.587, 9.774], [3.096, 8.631, 10.897], [2.364, 1.89, 10.988], [2.935, 6.519, 8.151], [3.864, 5.146, 9.77], [10.207, 0.818, 5.743], [3.209, 9.513, 6.614], [2.751, 1.319, 15.196], [3.203, 0.942, 13.672], [3.048, 9.936, 13.178], [2.162, 0.462, 10.207], [9.04, 1.136, 9.658], [2.65, 5.409, 5.817], [6.499, 6.269, 8.786], [6.368, 1.902, 10.315], [4.184, 0.282, 6.239], [2.167, 3.931, 6.358], [9.896, 9.133, 10.286], [8.343, 9.506, 8.255], [10.048, 2.59, 7.691], [9.046, 7.712, 10.221], [1.934, 4.717, 12.568], [9.527, 10.202, 9.153], [9.798, 6.778, 11.26], [0.786, 3.398, 5.654], [5.372, 5.741, 9.969], [2.85, 8.471, 12.519], [4.779, 1.446, 13.782], [5.394, 6.871, 11.12], [0.927, 4.37, 11.392], [2.064, 4.099, 7.992], [3.237, 9.803, 9.769], [1.448, 7.808, 12.948], [1.741, 9.798, 6.019], [7.147, 3.307, 10.765], [8.673, 8.107, 7.461], [3.147, 9.31, 8.216], [2.328, 1.767, 12.605], [6.237, 8.831, 12.784], [4.342, 7.901, 14.928], [3.262, 2.797, 5.953], [2.335, 5.307, 9.063], [7.603, 8.119, 10.784], [4.829, 9.358, 15.411], [3.401, 4.364, 17.458], [3.766, 4.941, 15.988], [0.245, 10.005, 6.553], [4.147, 3.058, 24.478], [2.755, 6.148, 20.537], [0.199, 6.496, 20.881], [1.705, 3.057, 24.538], [6.294, 9.333, 16.852], [2.854, 4.806, 24.113], [9.355, 8.306, 22.524], [2.136, 1.469, 20.232], [0.266, 6.556, 23.014], [9.395, 10.061, 24.474], [7.782, 4.532, 20.09], [1.236, 8.108, 18.81], [9.862, 1.39, 16.006], [5.776, 9.943, 21.003], [5.437, 3.072, 20.852], [9.395, 3.061, 24.476], [6.953, 3.058, 24.531], [2.854, 1.306, 24.112], [6.634, 1.309, 22.713], [9.953, 5.942, 14.047], [8.1, 4.808, 24.105], [1.292, 4.871, 20.024], [1.705, 10.055, 24.537], [0.268, 3.058, 23.008], [9.357, 1.314, 22.52], [1.213, 1.958, 16.578], [5.749, 1.146, 20.064], [6.144, 10.044, 18.621], [5.836, 7.526, 17.761], [5.507, 6.47, 20.824], [2.854, 8.305, 24.114], [7.966, 0.932, 14.438], [7.878, 2.347, 15.983], [5.516, 6.559, 23.004], [6.63, 4.809, 22.714], [8.101, 8.307, 24.106], [7.853, 7.72, 19.749], [4.434, 4.783, 20.48], [4.107, 1.309, 22.526], [8.649, 3.845, 14.934], [6.954, 6.559, 24.53], [4.147, 10.061, 24.484], [5.871, 8.267, 19.843], [4.106, 8.312, 22.527], [9.682, 5.019, 16.756], [8.104, 1.309, 24.104], [1.382, 1.307, 22.722], [0.27, 10.056, 23.007], [3.902, 8.514, 19.54], [8.929, 3.063, 19.559], [1.11, 1.695, 18.481], [5.516, 3.058, 23.005], [0.18, 3.14, 20.705], [0.811, 3.788, 15.948], [6.209, 1.029, 16.455], [1.38, 4.809, 22.727], [1.707, 6.556, 24.544], [4.15, 6.559, 24.48], [8.159, 9.143, 16.324], [6.955, 10.059, 24.532], [9.922, 4.147, 11.875], [1.549, 10.123, 20.829], [9.352, 4.814, 22.521], [4.103, 4.812, 22.524], [9.395, 6.558, 24.485], [3.846, 1.117, 19.444], [1.382, 8.302, 22.725], [5.917, 5.746, 16.745], [5.516, 10.059, 23.008], [2.316, 8.241, 20.505], [2.944, 7.558, 15.753], [6.632, 8.309, 22.715], [2.065, 4.886, 18.13], [9.999, 5.127, 18.784], [1.915, 5.538, 14.641], [6.118, 3.573, 15.896], [3.348, 2.725, 17.182], [9.33, 9.348, 13.406], [7.853, 5.723, 16.762], [5.54, 6.85, 15.168], [1.423, 8.131, 16.934], [0.784, 9.7, 15.932], [4.741, 4.788, 18.328], [3.885, 7.559, 13.375], [8.877, 3.172, 17.52], [4.719, 2.142, 15.825], [1.25, 2.949, 10.593], [2.755, 3.498, 20.387], [7.515, 6.388, 12.789], [6.725, 0.476, 12.71], [8.818, 6.185, 20.293], [8.58, 4.693, 13.173], [9.998, 7.586, 13.016], [9.421, 10.115, 15.243], [7.598, 1.701, 19.527]]}, "notes_on_the_results": {"known_limit": "Where our DFT code holds a lanthanide's 4f shell in the core, it uses pslibrary's PAW files with an added f projector. That projector was set by agreement with VASP, so a repeat in VASP isn't wholly independent. "}, "run_times": ["melt and quench of 2 cells with the learned potential PET-MAD, 64 runs (167 atoms): 2,183 to 5,127 s each on 4 vCPUs (AMD EPYC, Intel Xeon).", "r²SCAN relaxation in our DFT code, 128 runs (167 atoms): 126 to 1,354 s each on 16 vCPUs (AMD EPYC, Intel Xeon).", "HSE06 single point in our DFT code, 3 runs (167 atoms): 932 to 1,155 s each on 16 vCPUs (Intel Xeon)."]}